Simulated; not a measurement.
{"formula": "HfPd6Cu5", "space_group": "Cmmm", "property": "relaxed structure and formation energy", "method": {"name": "r²SCAN", "program": "dft", "known_error": "On alloys and other crystals with few anions or none in our tests, it missed measured formation enthalpies by 0.05 eV per atom and volumes by 1.5% on average. Its competing phases and elements may have used any of our builds. Put on one zero, their energies agreed within 0.13 meV per atom in nine of ten, but about one magnetic run in fifty ended in another state."}, "notes": ["The values with spin–orbit coupling rest on a further run, with no atom moved. All the others leave it out.", "The hull is built from a list of measured and predicted phases of these elements, in the same method. Most of those were relaxed by a learned potential and then loosely by DFT, which in a few left the potential's cell as it was.", "In our tests the cohesive energies of 22 transition metals missed by 0.4 eV per atom on average, and a compound carries its elements' errors in proportion.", "The states at the Fermi level are averaged over about 0.1 eV.", "A label such as Pd1 counts that element's sites, in the structure's order.", "The formation energy is relative to hcp Hf, fcc Pd (ferromagnetic in r²SCAN, unlike the real metal; the moments lower that metal by about 10 meV per Pd atom) and fcc Cu.", "Our list of phases has no other structure of this formula, so none was compared."], "values": {"formation_energy_eV_per_atom": -0.347, "energy_above_hull_meV_per_atom": 30, "cohesive_energy_eV_per_atom": 4.55, "band_gap_eV": 0.0, "states_at_fermi_level_per_eV_per_atom": 0.32, "unenhanced_sommerfeld_coefficient_mJ_per_K2_per_mol_of_atoms": 0.77, "density_g_per_cm3": 11.28, "volume_Å3_per_atom": 13.92, "magnetic_order": "none", "formation_energy_with_spin_orbit_eV_per_atom": -0.346, "band_gap_with_spin_orbit_eV": 0.0, "states_at_fermi_level_with_spin_orbit_per_eV_per_atom": 0.33, "dimensions_of_bonding": 3, "is_polar": false, "nearest_neighbours_Å": {"Pd–Cu": 2.59, "Hf–Pd": 2.68}, "neighbours": {"Hf": "8 Pd (4 at 2.68 and 4 at 2.69 Å) and 4 Cu at 2.88 Å [cuboctahedron]", "Pd1": "6 Cu (2 at 2.59, 2 at 2.62 and 2 at 2.71 Å), 2 Hf at 2.68 Å and 4 Pd at 2.86 Å [cuboctahedron]", "Pd2": "7 Cu at 2.61 to 2.68 Å, 1 Hf at 2.69 Å and 4 Pd (2 at 2.81 and 2 at 2.86 Å) [cuboctahedron]", "Cu1": "8 Pd (4 at 2.62 and 4 at 2.63 Å) and 4 Cu at 2.82 Å [cuboctahedron]", "Cu2": "8 Pd (2 at 2.61, 4 at 2.68 and 2 at 2.71 Å), 2 Cu at 2.77 Å and 2 Hf at 2.88 Å [cuboctahedron]", "Cu3": "8 Pd (2 at 2.59, 2 at 2.62 and 4 at 2.63 Å) and 4 Cu (2 at 2.82 and 2 at 2.88 Å) [cuboctahedron]"}, "lowest_mixture_of_other_formulas": [{"formula": "HfPd5Cu2", "space_group": "I4/mmm", "share_of_atoms": 0.667, "formation_energy_eV_per_atom": -0.514, "structure_is_by_analogy": true}, {"formula": "PdCu3", "space_group": "P4/mmm", "share_of_atoms": 0.333, "formation_energy_eV_per_atom": -0.102, "structure_is_from": "the Materials Project"}], "energy_above_that_mixture_meV_per_atom": 30}, "structure": {"cell": {"a": 4.034, "b": 12.013, "c": 6.896}, "sites": [["Hf", "2a", 0, 0, 0], ["Pd", "4l", 0, 0.5, 0.2567], ["Pd", "8n", 0, 0.1684, 0.256], ["Cu", "2d", 0, 0, 0.5], ["Cu", "4i", 0, 0.3288, 0], ["Cu", "4j", 0, 0.3357, 0.5]], "relaxed_in": "r²SCAN", "before_relaxation": {"source": "a calculated one from the Alexandria database", "space_group": "P2/m", "cell": {"a": 4.508, "b": 5.809, "c": 6.713, "beta": 99.93}, "sites": [["Hf", "1a", 0, 0, 0], ["Pd", "2j", 0.5, 0.2573, 0], ["Pd", "4o", 0.1659, 0.2525, 0.3367], ["Cu", "1b", 0, 0.5, 0], ["Cu", "2m", 0.3383, 0, 0.6664], ["Cu", "2n", 0.3346, 0.5, 0.6699]]}}, "notes_on_the_results": {"notes": ["DFT reaches this structure both by itself and after a learned potential has taken the relaxation's first steps. No distortion of lower symmetry was looked for, except any that an order of spins or orbitals brings, so the crystal may be unstable against one.", "The crystal's relaxation began in space group P2/m with 12 atoms in the primitive cell, and ended within 0.03 Å of the higher symmetry of space group Cmmm.", "The relaxed crystal is itself among the listed phases, one from Alexandria.", "No lower state came from starting with parallel spins."]}, "run_times": {"relaxation_and_ground_state": ["The learned potential PET-MAD, first guess at the structure, which DFT may not use (12 atoms): 11 s on 4 vCPUs (AMD EPYC).", "r²SCAN single point, 6 runs (12 atoms): from 27 s (192 k-points, light settings) to 60 s (480 k-points) on 4 vCPUs (Intel Xeon), summing to 4.5 min.", "r²SCAN relaxation, 5 runs (12 atoms): from 5 s (90 k-points, 4 steps) to 82 s (240 k-points, 14 steps) on 16 vCPUs, summing to 3.8 min.", "r²SCAN single point with band energies (12 atoms, 300 k-points, bands at 244 k-points): 24 s on 16 vCPUs (Intel Xeon).", "r²SCAN single point with density of states (12 atoms, 144 k-points, 1,152-point k-mesh for the density of states): 17 s on 16 vCPUs (Intel Xeon).", "r²SCAN+SOC single point with density of states (12 atoms, 144 k-points, 1,152-point k-mesh for the density of states): 76 s on 16 vCPUs (Intel Xeon).", "Together these used 1.9 vCPU-hours."]}}